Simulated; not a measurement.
{"formula": "Na2PdH6", "space_group": "Fm-3m", "property": "refractive index and optical absorption", "method": {"name": "r²SCAN by independent particles, moved to HSE06's gap, without excitons, local fields, phonons or spin–orbit coupling", "program": "dft", "known_error": "In our tests on 54 crystals with direct gaps over 1.2 eV, it missed the refractive index measured below the gap by 3% on average, while Abbe numbers were about a quarter too high, and absorption near the edge was often only half the measured."}, "notes": ["The onsets share the error of HSE06's gap. In our tests on nine compounds of Pd, Pt or Ir without moments, none an oxide, fluoride or chloride, HSE06 missed the measured gap by 0.3 eV on average, either way.", "The remaining notes are on the crystal's structure and ground state.", "The gap in r²SCAN is typically 20 to 30% too narrow, by our tests."], "values": {"refractive_index_at_long_wavelengths": 1.91, "electronic_permittivity": 3.64, "refractive_index_at_589_nm": 1.97, "abbe_number": 19, "onset_of_direct_absorption_at_1_per_μm_eV": 4.7, "onset_above_band_gap_eV": 0.85, "onset_of_direct_absorption_at_10_per_μm_eV": 4.77, "direct_absorption_at_589_nm_per_μm": 0, "efficiency_of_an_ideal_solar_cell_0.5_μm_thick_by_direct_absorption_percent": 0.0}, "structure": {"cell": {"a": 7.268}, "sites": [["Na", "8c", 0.25, 0.25, 0.25], ["Pd", "4a", 0, 0, 0], ["H", "24e", 0.2233, 0, 0]], "relaxed_in": "r²SCAN", "starting_structure": "a calculated one from the Alexandria database"}, "ground_state": {"method": "r²SCAN", "program": "dft", "energy_above_hull_meV_per_atom": 0, "magnetic_order": "none"}, "notes_on_the_results": {"notes": ["Every transition is moved up by 0.67 eV, which makes the least direct gap 4.70 eV, as in HSE06. The band gap in HSE06 is 3.85 eV, and without phonons nothing is absorbed between the two.", "The transition across r²SCAN's least direct gap, at X, is allowed: its Kane energy 2|p|²/m is 5.32 eV, as a mean over polarisations. That is summed over the 2 transitions within about 0.03 eV of the lowest.", "Up to 12 eV, the mean ε₂, smoothed by 0.1 eV, has peaks of 8.5 at 5.6 eV and 5.0 at 8.8 eV."]}, "run_times": {"this_property": ["HSE06 single point with band energies (9 atoms, 4×4×4 k-mesh, bands at 1 k-point): 5 s on 16 vCPUs (AMD EPYC).", "r²SCAN single point with independent-particle optics (9 atoms, 6×6×6 k-mesh, 50 bands, k·p interpolation between the k-points): 15 s on 4 vCPUs (AMD EPYC).", "r²SCAN single point with independent-particle optics (9 atoms, 6×6×6 k-mesh, 1 k-point for the optics, 20 empty bands): 4 s on 4 vCPUs (AMD EPYC).", "Together these used 2.6 vCPU-minutes."]}}